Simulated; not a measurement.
{"formula": "C7H10FN3O3S", "space_group": "P-1", "property": "relaxed structure and formation energy", "method": {"name": "r²SCAN+rVV10", "program": "dft", "known_error": "On molecular and organic crystals with hydrogen in our tests, none with a Hubbard U, it put 14 formation energies 0.1 eV per atom below their measured enthalpies, and made volumes 5% too small, on average. Its competing phases and elements may have used any of our builds. Put on one zero, their energies agreed within 0.13 meV per atom in nine of ten, but about one magnetic run in fifty ended in another state."}, "notes": ["The hull is built from a list of measured and predicted phases of these elements, in the same method. Most of those were relaxed by a learned potential and then loosely by DFT, which in a few left the potential's cell as it was.", "The formation energy leaves out zero-point energy, which matters with so much hydrogen, and in our tests those of compounds rich in N–H bonds lay 0.06 to 0.19 eV per atom below their measured enthalpies.", "The cohesive energy is relative to free atoms, and not to free molecules.", "An organic compound can lie far above the hull and still keep, since its bonds change only over high barriers.", "The groups are judged by their atoms' distances, and leave out bonds to metals.", "A label such as C1 counts that element's sites, in the structure's order.", "The formation energy is relative to graphite, H₂ molecules, O₂ molecules, N₂ molecules, orthorhombic S₈ and F₂ molecules.", "Our list of phases has no other structure of this formula, so none was compared.", "In a crystal of molecules, the gap in r²SCAN+rVV10 was typically 35 to 45% narrower than by G₀W₀ in our tests."], "values": {"formation_energy_eV_per_atom": -0.468, "energy_above_hull_meV_per_atom": 178, "cohesive_energy_eV_per_atom": 4.64, "band_gap_eV": 4.04, "gap_is_direct": false, "least_direct_gap_eV": 4.09, "density_g_per_cm3": 1.63, "volume_Å3_per_atom": 9.61, "magnetic_order": "none", "covalent_groups_of_non_metals_per_formula_unit": {"CH6N3": 1, "C6H4FO3S": 1}, "dimensions_of_bonding": 0, "is_polar": false, "nearest_neighbours_Å": {"H–N": 1.01, "C–H": 1.08, "C–N": 1.33, "C–F": 1.35, "C–C": 1.38, "O–S": 1.46}, "neighbours": {"C1": "3 N at 1.33 Å", "C2, C3, C6 and C7": "1 H at 1.08 Å and 2 C at 1.38 to 1.39 Å (C–C–C 117 to 120°)", "C4": "1 F at 1.35 Å and 2 C at 1.38 and 1.39 Å", "C5": "2 C at 1.39 Å (122° apart) and 1 S at 1.77 Å", "H1, H2, H5, H6, H7 and H8": "1 N at 1.01 to 1.02 Å, facing 1 O at 1.86 to 1.92 Å (N–H···O 165 to 176°)", "H3, H4, H9 and H10": "1 C at 1.08 Å", "O1, O2 and O3": "1 S at 1.46 to 1.47 Å", "N1, N2 and N3": "2 H at 1.01 to 1.02 Å (118 to 121° apart) and 1 C at 1.33 Å", "S": "3 O (2 at 1.46 and 1 at 1.47 Å) and 1 C at 1.77 Å", "F": "1 C at 1.35 Å"}, "lowest_mixture_of_other_formulas": [{"formula": "(NH4)2SO4", "space_group": "Pna2_1", "share_of_atoms": 0.45, "formation_energy_eV_per_atom": -0.92, "structure_is_from": "the Materials Project"}, {"formula": "C", "share_of_atoms": 0.28}, {"formula": "NH4F", "space_group": "P-43m", "share_of_atoms": 0.24, "formation_energy_eV_per_atom": -0.962, "structure_is_from": "our own calculations"}, {"formula": "N2", "space_group": "P4_2/mnm", "share_of_atoms": 0.02, "formation_energy_eV_per_atom": -0.047, "structure_is_from": "the Materials Project"}, {"formula": "S", "share_of_atoms": 0.01}], "energy_above_that_mixture_meV_per_atom": 178}, "structure": {"cell": {"a": 7.139, "b": 7.233, "c": 10.871, "alpha": 73.73, "beta": 84.01, "gamma": 63.11}, "sites": [["C", "2i", 0.0201, 0.2868, 0.381], ["C", "2i", 0.2237, 0.8423, 0.9356], ["C", "2i", 0.2668, 0.7263, 0.0636], ["C", "2i", 0.3861, 0.3021, 0.9565], ["C", "2i", 0.3788, 0.8852, 0.8637], ["C", "2i", 0.4228, 0.1866, 0.0836], ["C", "2i", 0.463, 0.653, 0.1186], ["H", "2i", 0.0346, 0.0022, 0.3724], ["H", "2i", 0.0522, 0.5564, 0.3706], ["H", "2i", 0.0713, 0.8992, 0.892], ["H", "2i", 0.1466, 0.6922, 0.1206], ["H", "2i", 0.2663, 0.459, 0.621], ["H", "2i", 0.2774, 0.0043, 0.3746], ["H", "2i", 0.2696, 0.703, 0.6102], ["H", "2i", 0.288, 0.3229, 0.3706], ["H", "2i", 0.3012, 0.1527, 0.1387], ["H", "2i", 0.4999, 0.4387, 0.7824], ["O", "2i", 0.1029, 0.137, 0.6786], ["O", "2i", 0.4229, 0.8452, 0.6326], ["O", "2i", 0.4377, 0.156, 0.6676], ["N", "2i", 0.1182, 0.0828, 0.3764], ["N", "2i", 0.1288, 0.3975, 0.3745], ["N", "2i", 0.1875, 0.6213, 0.6051], ["S", "2i", 0.331, 0.0178, 0.6984], ["F", "2i", 0.1949, 0.3739, 0.9036]], "relaxed_in": "r²SCAN+rVV10", "before_relaxation": {"source": "a measured one from the Crystallography Open Database", "space_group": "P-1", "cell": {"a": 7.169, "b": 7.304, "c": 11.532, "alpha": 72.38, "beta": 85.08, "gamma": 62.94}, "sites": [["C", "2i", 0.0184, 0.296, 0.3805], ["C", "2i", 0.2314, 0.845, 0.9293], ["C", "2i", 0.2774, 0.737, 0.0533], ["C", "2i", 0.3792, 0.2944, 0.9673], ["C", "2i", 0.3847, 0.8817, 0.8588], ["C", "2i", 0.4166, 0.188, 0.0905], ["C", "2i", 0.4727, 0.6672, 0.1056], ["H", "2i", 0.0443, 0.0213, 0.382], ["H", "2i", 0.0609, 0.5393, 0.3769], ["H", "2i", 0.0964, 0.8931, 0.8934], ["H", "2i", 0.1733, 0.7112, 0.1022], ["H", "2i", 0.2534, 0.477, 0.609], ["H", "2i", 0.2536, 0.0297, 0.375], ["H", "2i", 0.2597, 0.6831, 0.6084], ["H", "2i", 0.2636, 0.342, 0.3719], ["H", "2i", 0.3111, 0.1634, 0.1386], ["H", "2i", 0.4956, 0.406, 0.8097], ["O", "2i", 0.1065, 0.1244, 0.6774], ["O", "2i", 0.4249, 0.8275, 0.6454], ["O", "2i", 0.4389, 0.1422, 0.6646], ["N", "2i", 0.1164, 0.0929, 0.379], ["N", "2i", 0.1265, 0.4046, 0.3759], ["N", "2i", 0.1881, 0.6109, 0.6114], ["S", "2i", 0.3338, 0.0052, 0.6993], ["F", "2i", 0.1866, 0.3647, 0.9158]]}}, "measured": ["Measured at 173 K: a = 7.169 Å, b = 7.304 Å, c = 11.532 Å, α = 72.38°, β = 85.08° and γ = 62.94° (Journal of the American Chemical Society, 2007; COD 4110212). The relaxed volume is 6.1% smaller. In the measured cell, the relaxed fractional coordinates put every atom but H within 0.19 Å of its measured place, and every H within 0.35 Å. A measured place of H is often rough, above all where it was found with X-rays, which hardly see H and put it too near the atom that it is bonded to."], "notes_on_the_results": {"notes": ["DFT reaches this structure both by itself and after a learned potential has taken the relaxation's first steps. No distortion of lower symmetry was looked for, except any that an order of spins or orbitals brings, so the crystal may be unstable against one.", "Its volume ends 6% smaller than in the measured structure from which it began. The calculation leaves out thermal and zero-point expansion.", "The strongest bonds, judged by their lengths, form separate C₆H₄O₃SF and CH₆N₃ groups, and the shortest contact between those is H–O at 1.86 Å. Between atoms other than H it is O–N at 2.88 Å.", "The NH₄F in the mixture lies 11 meV per atom below a measured form, which is in space group P6_3mc (COD 2107259).", "No moments survive from a start with parallel spins.", "The band gap is indirect, from the zone-boundary point k = (0, 0.5, 0) to the zone-boundary point k = (0, 0, 0.5). The least direct gap lies at the zone-boundary point k = (0, 0.5, 0). Here k is in the reciprocal axes of the conventional cell."]}, "run_times": {"relaxation_and_ground_state": ["The learned potential PET-MAD, first guess at the structure, which DFT may not use (50 atoms): 44 s on 4 vCPUs (AMD EPYC).", "r²SCAN+rVV10 single point, 2 runs (50 atoms, spin-polarised): 12 s (18 k-points) and 14 s (24 k-points) on 16 vCPUs (AMD EPYC).", "r²SCAN+rVV10 relaxation, 5 runs (50 atoms): from 11 s (24 k-points, 2 steps) to 39 s (90 k-points, 2 steps) on 16 vCPUs (AMD EPYC), summing to 1.8 min.", "r²SCAN+rVV10 single point with band energies, 2 runs (50 atoms, 24 k-points): 21 s (bands at 88 k-points) and 24 s (bands at 47 k-points) on 16 vCPUs (AMD EPYC).", "Together these used 50 vCPU-minutes."]}}